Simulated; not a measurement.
{"formula": "HgCdTe2", "space_group": "Pmn2_1", "property": "electronic permittivity and Born charges", "method": {"name": "HSE06 perturbation theory, with the ions held, on the structure from r²SCAN+rVV10", "program": "dft", "known_error": "In our tests of HSE06 on 19 crystals without moments, the electronic permittivity was typically 2% from the measured one, and at worst 35% too low."}, "notes": ["The structure's stability wasn't tested in HSE06.", "The remaining notes are on the crystal's structure and ground state.", "The ground state's two gaps alone don't show whether spin–orbit coupling has inverted the bands.", "With spin–orbit coupling a gap in r²SCAN+rVV10 is usually too narrow, unless the bands are inverted, so it needn't be nearer the real one than the gap without."], "caution": "Some of these results are doubtful; see the notes after them.", "structure": {"cell": {"a": 4.604, "b": 7.965, "c": 7.568}, "sites": [["Hg", "2a", 0, 0.0829, 0], ["Cd", "2a", 0, 0.4177, 0.4997], ["Te", "2a", 0, 0.0841, 0.3739], ["Te", "2a", 0, 0.4173, 0.8729]], "relaxed_in": "r²SCAN+rVV10", "starting_structure": "a calculated one from the Alexandria database"}, "values": {"electronic_permittivity": null, "refractive_index": null, "principal_refractive_indices": null, "birefringence": null, "reflectance_below_the_gap": null, "electronic_polarisability_Å3_per_formula_unit": null, "electronic_permittivity_tensor": null, "born_charges_e": null}, "ground_state": {"method": "r²SCAN+rVV10", "program": "dft", "energy_above_hull_meV_per_atom": 9, "magnetic_order": "none"}, "notes_on_the_results": {"notes": ["The numbers that follow are only as calculated, and are too unsure to count as results. The response to a field didn't converge with the k-points of our usual mesh, and no finer one was run. The DFT code puts the error of ε∞ at 1.7.", "Electronic permittivity ε∞, with the ions held: 8.73 along a, 8.58 along b and 8.74 along c, with a mean of 8.69. Well below the gap and above the vibrations, the mean gives a refractive index of 2.947, and the birefringence is 0.027.", "Born charges in e, as means over directions: Hg +2.68, Cd +2.19, Te1 −2.53, Te2 −2.34.", "Where the gap without exact exchange is narrow or closed, as it is here, HSE06's electronic permittivity can be far off.", "Spin–orbit coupling more than halves the gap in r²SCAN+rVV10, so these values, which leave it out, may be far off.", "The remaining notes are on the crystal's structure and ground state.", "In r²SCAN+rVV10, a gap as narrow as this crystal's is often half the real one, or less."]}, "run_times": {"this_property": ["HSE06 single point (8 atoms, 45 k-points): 30 s on 16 vCPUs (AMD EPYC).", "HSE06 DFPT permittivity and Born charges with their ground state (8 atoms, 45 k-points, 768-point k-mesh for the field's response in a reduced basis, 12-point k-mesh for the exact exchange in that response): 52 min on 32 vCPUs (Intel Xeon).", "Together these used 28 vCPU-hours."]}}